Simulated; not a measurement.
{"formula": "Rb3Rh2IrSe6", "space_group": "C2/m", "property": "Mössbauer parameters", "of": {"nucleus": "193Ir"}, "method": {"name": "r²SCAN", "program": "dft", "known_error": "These runs use's own PAW data, which differ from the ground state's."}, "notes": ["Spin–orbit coupling is left out, which can move the gradients at and beside Ir. In our tests it moved some heavy elements' by next to nothing, and Bi's in Bi₂Se₃ by over half."], "structure": {"cell": {"a": 6.728, "b": 11.653, "c": 7.71, "beta": 106.93}, "sites": [["Rb", "2a", 0, 0, 0], ["Rb", "4g", 0, 0.3332, 0], ["Rh", "4h", 0, 0.1667, 0.5], ["Ir", "2d", 0, 0.5, 0.5], ["Se", "4i", 0.221, 0, 0.6618], ["Se", "8j", 0.2205, 0.3335, 0.6617]], "relaxed_in": "r²SCAN", "starting_structure": "a calculated one from the Alexandria database"}, "values": {"sites": {"Ir": {"isomer_shift_mm_per_s": -1.06, "quadrupole_splitting_mm_per_s": 1.08, "Vzz_1e21_V_per_m2": 7.03, "asymmetry": 0.0, "Vzz_axis": "at 62° to its shortest bond (to Se)"}}}, "ground_state": {"method": "r²SCAN", "program": "dft", "energy_above_hull_meV_per_atom": 0, "magnetic_order": "none"}, "notes_on_the_results": {"notes": ["The parameters are for atoms at rest. Velocities are for the γ ray of 73 keV. The splitting has the sign of eQVzz, for the ground level's tabulated quadrupole moment Q of +751 mb (Stone, IAEA, INDC(NDS)-0833, 2021).", "By Löwdin's projections in the DFT code, Ir's d orbitals hold 7.93 electrons, and dxy + dx²−y² − (dxz + dyz)/2 − dz² is −0.15, with z along the axis of Vzz. These counts move charge from anions to cations, so they compare only between sites with like neighbours, and to about 0.03 electron. A positive imbalance makes Vzz more positive, but uneven p orbitals, which aren't counted, often outweigh it.", "The isomer shift is against Ir metal, from the density at the nucleus by a straight line that is fitted to the measured shifts of 7 sites. So few sites make the known error itself unsure, and five of them are complex ions, which we calculated in salts of our own choice.", "The remaining notes are on the crystal's structure and ground state.", "At its size, the gap in r²SCAN is typically 20 to 40% too narrow, by our tests, and can be under half the real one."]}, "run_times": {"this_property": ["r²SCAN single point with electric field gradients (12 atoms, 180 k-points): 21 s on 4 vCPUs (AMD EPYC).", "r²SCAN single point (12 atoms, 180 k-points): 7 s on 16 vCPUs (AMD EPYC).", "Together these used 3.3 vCPU-minutes."]}}